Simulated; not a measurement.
{"formula": "YScCu3", "space_group": "Cmcm", "property": "optical response and colour of a metal", "method": {"name": "r²SCAN", "program": "dft", "known_error": "In our tests on 21 metals, its reflectance near 633 nm missed the measured one by 4 percentage points in the median, but by 19 to 28 in copper, TiN and AuAl₂, and in an earlier test by 38 in VN."}, "notes": ["The spectrum is that of independent particles, without local fields or spin–orbit coupling. The free electrons' damping isn't calculated, but taken as 0.1 eV. The transitions between bands are smeared by 0.1 eV, and their lifetimes, which would smooth peaks and dips, are left out.", "A reflectance is a flat surface's at normal incidence, and the colour is that of its mirror reflection in daylight. They and ε are means over polarisations. The film is free-standing and has that mean ε, and the sunlight is AM1.5G. The sphere is far smaller than the wavelength, and a value for a range is a mean over photon energy. The dip is the lowest clear local minimum from 390 to 750 nm, and its place is only rough.", "r²SCAN puts the filled d bands of Cu too high, so any transitions from them begin too low, in a true metal by some tenths of an eV.", "The lowest plasmon is taken as the first energy at which ε₁ rises through zero with an ε₂ under 2, or under 5 if that zero is sharp. The strongest peak of energy loss can lie far higher. Over 8 eV ε₁ often grazes zero, so the plasmon can be many eV wide, and another zero could have counted. Its energy hasn't been tested against measurement."], "values": {"unscreened_plasma_energy_of_free_electrons_eV": 4.03, "least_unscreened_plasma_energy_over_polarisations_eV": 3.1, "polarisation_of_plasmon_and_onset": "along c", "lowest_plasmon_eV": 12.74, "interband_onset_eV": null, "reflectance_percent": {"450 nm": 38, "550 nm": 66, "633 nm": 73, "650 nm": 74}, "permittivity_at_633_nm": {"ε1": -12, "ε2": 9.3}, "dip_in_reflectance": {"wavelength_nm": 460, "reflectance_percent": 38}, "interband_ε2": {"0.5 eV": 105, "0.75 eV": 71, "1 eV": 51, "1.25 eV": 31, "1.5 eV": 19, "2 eV": 8.6, "3 eV": 9.2, "5 eV": 5.1}, "plasmonic_quality_−ε1/ε2_at_633_nm": 1.3, "colour_CIELAB": {"L*": 84, "a*": 0, "b*": 24, "C*": 24}, "sunlight_absorbed_by_an_opaque_piece_percent": 31, "daylight_through_a_10_nm_film_percent": 46, "width_of_hyperbolic_range_eV": 0.0, "absorption_of_a_small_sphere_in_water_um2_per_um3": {"400 to 700 nm": 29, "700 to 1350 nm": 3.5}, "mean_interband_ε2_from_800_to_2500_nm": 51}, "structure": {"cell": {"a": 3.499, "b": 24.509, "c": 4.193}, "sites": [["Y", "4c", 0, 0.0751, 0.25], ["Sc", "4c", 0, 0.7924, 0.25], ["Cu", "4c", 0, 0.3765, 0.25], ["Cu", "4c", 0, 0.4753, 0.25], ["Cu", "4c", 0, 0.6786, 0.25]], "relaxed_in": "r²SCAN", "starting_structure": "a calculated one from the Alexandria database"}, "ground_state": {"method": "r²SCAN", "program": "dft", "energy_above_hull_meV_per_atom": 30, "magnetic_order": "none"}, "notes_on_the_results": {"notes": ["The free electrons' plasma energy is 4.03 eV (3.8 along a, 3.1 along b and 5.0 along c). The plasmon is given for light polarised along c, where the crystal conducts best. That polarisation's ε₁ first rises through zero at 2.60 eV, but with an ε₂ of 6.4 that is too damped to count as a plasmon. The lowest zero that is sharp, or has little loss, is the plasmon at 12.74 eV.", "Up to 8 eV, the mean ε₂ of the transitions between bands has a local peak of 9.2 at 3.1 eV. For light polarised along c, the ε₂ of the transitions between bands is already over 1 at 0.3 eV, the lowest energy that is looked at, so no onset is given. A clear window, in which it stays under 1 just above the plasmon, is looked for only where the plasmon lies under 5 eV.", "At 633 nm, depending on the polarisation, it reflects 70% along a, 78% along b and 71% along c, a contrast of 8 points.", "Between 0.5 and 5 eV, a small sphere of it in water absorbs with its most prominent peak at 2.49 eV, where its cross-section for each volume is 46 μm² per μm³ and ε is −4.6 + 4.3i for the polarisation that absorbs most. By 5 eV that cross-section has risen further, to 85. The sphere's plasmon needs ε₁ near −3.5 and a small ε₂.", "From 5.41 eV to 6.03 eV, ε₁ is negative for one polarisation and positive for another, and that is the widest of several such stretches. But to count as hyperbolic it has to be larger in size than ε₂ in both, and no such range is 0.05 eV wide. Within that stretch it comes nearest at 5.88 eV, where ε is −1.4 + 4.6i along a, −0.80 + 5.1i along b and 1.1 + 5.5i along c."]}, "run_times": {"this_property": ["r²SCAN single point with independent-particle optics (10 atoms, 495 k-points, 156 bands, k·p interpolation between the k-points): 3.6 min on 4 vCPUs (Intel Xeon)."]}}